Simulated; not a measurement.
{"formula": "Tl2MnF6", "space_group": "Fm-3m", "property": "effective masses", "method": {"name": "r²SCAN+U without spin–orbit coupling or phonons, as the bare bands' conductivity masses, averaged over each edge's carriers at 300 K", "program": "The DFT code and BoltzTraP2 26.3.1"}, "notes": ["The distance to the next band is the least at one k-point, among the states within 0.1 eV of the edge.", "The masses are averaged over magnetic domains.", "The moments are held in their order, which a real crystal may have lost at 300 K. Another order, even of nearly the same energy, can halve or double a heavy mass.", "These masses can depend strongly on the U, and with the same U two codes differed by a quarter in one of our tests. Real carriers in such a crystal may hop as small polarons, which are left out.", "The remaining notes are on the crystal's structure and ground state.", "In our tests on five chlorides and bromides, the gap in r²SCAN with a U was up to 1.5 eV too narrow. We have tested no fluoride, whose gap may be several eV too narrow.", "r²SCAN+U can choose the wrong magnetic order, or give one to a crystal that really has none."], "caution": "Some of these results are doubtful; see the notes after them.", "values": {"electron_mass_mₑ": 4.7, "electron_density_of_states_mass_mₑ": 4.3, "effective_density_of_conduction_states_at_300_K_per_cm3": 2.2e+20, "distance_to_the_next_conduction_band_of_its_spin_eV": 0.07, "hole_mass_mₑ": 2.0, "hole_density_of_states_mass_mₑ": 3.3, "effective_density_of_valence_states_at_300_K_per_cm3": 1.5e+20, "distance_to_the_next_valence_band_of_its_spin_eV": 0.0}, "structure": {"cell": {"a": 8.488}, "sites": [["Tl", "8c", 0.25, 0.25, 0.25], ["Mn", "4a", 0, 0, 0], ["F", "24e", 0.2137, 0, 0]], "relaxed_in": "r²SCAN+U (U = 1.7 eV on Mn)", "starting_structure": "a calculated one, made by putting other elements into a structure from the Materials Project or the Crystallography Open Database and relaxing it with the learned potential PET-OMat"}, "ground_state": {"method": "r²SCAN+U", "program": "dft", "energy_above_hull_meV_per_atom": 6, "magnetic_order": "antiferromagnetic"}, "notes_on_the_results": {"notes": ["Two bands of one spin meet at the valence top, to within 5 meV.", "The magnetic cell is twice as large as the crystal's primitive cell. That folds the bands, so the next band can be the same one, brought from another wavevector.", "The remaining notes are on the crystal's structure and ground state.", "The crystal lies 6 meV per atom above another structure of this formula, one from our own calculations in space group P-3m1."], "on_the_method": {"known_error": "We have no test on magnets or on bands as narrow as its electrons', whose masses depend strongly on the functional and the U, and whose real carriers often hop as small polarons."}}, "run_times": {"this_property": ["r²SCAN+U single point with band energies, 5 runs (18 atoms, 108 k-points, spin-polarised): from 17 s (bands at 30 k-points) to 26 s (bands at 197 k-points) on 16 vCPUs, summing to 1.8 min.", "BoltzTraP2, band interpolation and Boltzmann transport (18 atoms, 12 bands, 409 irreducible k-points): 6 s on 4 vCPUs (AMD EPYC).", "Together these used 29 vCPU-minutes."]}}